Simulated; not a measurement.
{"formula": "Sr4CdZn", "space_group": "P4/mmm", "property": "plasma frequency and Fermi velocity", "method": {"name": "r²SCAN", "program": "The DFT code and BoltzTraP2 26.3.1", "known_error": "In our tests on 28 metals, its plasma frequencies missed the measured ones by 13% in the median and were mostly too high, most of all in the magnets Fe and FeSn, at 1.7 and 2.6 times the measured."}, "notes": ["BoltzTraP2 interpolated the bands from 1445 irreducible k-points. The sums over the Fermi surface are at 300 K, without spin–orbit coupling. The plasma frequency is Drude's, unscreened. All electrons are taken to have one mean free path λ, which isn't calculated. Correlations that make electrons heavier are left out.", "These are the figures of the magnetic order that is given, and can change much with that order."], "values": {"plasma_frequency_eV": 3.09, "rms_fermi_velocity_1e5_m_per_s": 5.29, "resistivity_times_mean_free_path_1e-16_ohm_m2": 30.3, "lowest_plasma_frequency_eV": 2.51, "highest_plasma_frequency_eV": 3.34, "resistivity_times_mean_free_path_along_best_axis_1e-16_ohm_m2": 25.0, "resistivity_times_mean_free_path_along_worst_axis_1e-16_ohm_m2": 53.2}, "structure": {"cell": {"a": 4.02, "c": 14.51}, "sites": [["Sr", "2g", 0, 0, 0.3726], ["Sr", "2h", 0.5, 0.5, 0.136], ["Cd", "1a", 0, 0, 0], ["Zn", "1d", 0.5, 0.5, 0.5]], "relaxed_in": "r²SCAN", "starting_structure": "a calculated one from the Open Quantum Materials Database"}, "ground_state": {"method": "r²SCAN", "program": "dft", "energy_above_hull_meV_per_atom": null, "magnetic_order": "antiferromagnetic", "kind_of_order_is_decided_in_this_method": false}, "notes_on_the_results": {"notes": ["The plasma frequency is 3.34 eV in the ab plane and 2.51 along c, with a root mean square of 3.09. On their own k-mesh, these sums have 0.51 states per eV and atom at the Fermi level.", "The resistivity times λ is 25.0 × 10⁻¹⁶ Ω m² in the ab plane and 53.2 along c, with a harmonic mean of 30.3.", "The remaining notes are on the crystal's structure and ground state.", "The magnetic order is undecided, since the lowest states are too close to rank with confidence. The spin density's absolute value adds up to 0.93 μB per formula unit, and the moments within atomic spheres, without their signs, to 0.07. Before it's relaxed, this state lies 3.2 meV per atom below the one without spin, and 2.4 on a finer k-mesh. Another pattern of the spins is too close in energy to rank, so the pattern is in doubt, and with it the bands near the Fermi level. DFT often gives a metal weak moments that the real one lacks, so this one's may not be real.", "The energy above the hull has no value, since the competing phases weren't searched for spins that no one atom holds, which could lower them too."]}, "run_times": {"this_property": ["r²SCAN single point with band energies, 8 runs (6 atoms, 400 k-points, spin-polarised): from 2.0 min (bands at 98 k-points) to 6.8 min (bands at 320 k-points) on 4 vCPUs (Intel Xeon), summing to 29 min.", "r²SCAN single point with band energies (6 atoms, 400 k-points, bands at 1,445 k-points, spin-polarised): 94 s on 16 vCPUs (Intel Xeon).", "BoltzTraP2, band interpolation and Boltzmann transport, 5 runs (6 atoms, 12 bands): from 14 s (243 irreducible k-points) to 25 s (1,445 irreducible k-points) on 4 vCPUs, summing to 1.7 min.", "Together these used 2.5 vCPU-hours."]}}